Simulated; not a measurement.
{"material": "amorphous HfAl₂O₅", "defect": "Ca in place of Hf", "method": "These results are calculated by density functional theory, in the hybrid HSE06 unless a key names another functional. The film is modelled by 6 periodic cells, with no surface, which were chosen from 8 for a low energy and a wide gap. First the learned potential PET-MAD-S 1.6 quenched them from the melt at about 70 K/ps, with springs to keep hot anions from pairing. r²SCAN then aged each by keeping whichever of over 100 local disturbances lowered it, and r²SCAN+rVV10 relaxed it to zero stress. Plain r²SCAN then relaxed its atoms once more. Each site is a random Hf atom of a cell. The film only relaxes about the defect, and isn't melted or annealed with it, so an impurity that was there during growth may be bonded otherwise. Our plane-wave PAW DFT code relaxed each charge at fixed volume and spin, first in r²SCAN (500 eV) from distorted starts and from the neighbouring charges' structures, and then in HSE06 (450 eV) from the best of those, at the k-point (¼, ¼, ¼), with Γ too for the band edges. Spin–orbit coupling and zero-point motion are left out. Charged cells have Kumagai and Oba's correction, and vertical levels that of Gake et al., both in our own code, with the film's dielectric constants from perturbation theory in r²SCAN, at Γ in one to three of its cells.", "known_error": "In our tests, mostly on vacancies, H and main-group guests in oxides and nitrides, a site's thermodynamic level in HSE06 moved by 0.05 eV in VASP at the same structures (root mean square), by 0.2 in a cell four times as large, and by 0.2 with 60% more starts, which moved a mean of six sites by 0.1. Most hardly moved, and a few by 1 eV or more. Those starts moved HSE06's vertical levels by 0.4 eV, and formation energies in both HSE06 and r²SCAN by 0.2, apart from two sites in Si₃N₄. Where we compared them, HSE06's gaps of such cells lay from about 1.5 eV under measured ones (SiO₂ and AlN) to about 1 over (Nb₂O₅), so whether a level near an edge is in a real film's gap isn't settled.", "check_against_measurements": "In HSE06, eleven vertical levels in amorphous oxides were 0.9 eV from measured absorption, photoemission and detrapping energies (root mean square), which misses our bar of 0.6, though an absorption also has the attraction that these leave out. The error in a change was 1.2 eV, against 2.1 for predicting none. HSE06's thermodynamic levels in two silicate glasses failed against redox potentials in melts: under 80% of pairs were in order, and changes were worse than predicting none. A melt compensates each charge and these cells don't, and the errors follow the defect's charge, by about 1 eV for each unit.", "definitions": "A level is the Fermi level at which two relaxed charges are equal in energy, whatever barrier lies between them. A vertical level keeps the atoms of its first charge, and has no attraction between electron and hole. Each method's edges are its own highest filled and lowest empty levels of the same cell with nothing added. They can be tail states, and they and the film's own traps can lie on the miscoordinated atoms that a fast quench leaves. U is the level at which a charge gains an electron less that at which it loses one. It is given only at sites where every carrier is on or beside the defect, and the spin on the Ca changes in both steps with no bond between anions made or broken, so its mean needn't be the difference of the mean levels. A carrier counts as spread if under about half of it lies in a sphere of 15 atoms' volume. So small a cell can't hold a shallow, hydrogen-like state. A state with no unpaired electron is spin-restricted. Each method has its own state of each charge, which is the lowest that it found, except that one with a spread carrier has to be 0.7 eV lower to count, and one with a carrier trapped elsewhere 0.5 eV. Charges that weren't tried can be lower, as the film itself can trap further carriers. A bond is any contact within 0.45 Å of the covalent radii's sum that no third atom bridges at over 80°. Formation energies have the Fermi level at the method's own valence edge, and exchange atoms with fcc Ca and hcp Hf. They leave out what the glass itself gained, where undoing the defect shows a gain. If the Ca held all the change, its formal valence would be the charge plus 4. An atom's spin or share is that in its Voronoi cell.", "charges_tried": ["0", "−1", "−2"], "site": "5 of 6", "place_angstrom": [5.57, 2.73, 7.17], "bonds_of_the_Hf_that_was_there_in_r2scan": "O at 1.95, O at 2.04, O at 2.13, O at 2.15, O at 2.16, O at 2.16 Å", "the_host_cells_atoms_by_number_of_bonds_in_r2scan": {"Al": {"4": 15, "5": 12, "6": 1}, "Hf": {"5": 1, "6": 10, "7": 3}, "O": {"2": 6, "3": 56, "4": 8}}, "structure_before_relaxing_made_from_the_r2scan_host": {"lattice_angstrom": [[10.618, 0.159, -0.004], [0.159, 11.308, 0.23], [-0.005, 0.229, 10.898]], "positions_angstrom": {"Al1": [0.99, 9.96, 5.15], "Al2": [2.52, 11.26, 3.13], "Al3": [4.6, 9.72, 4.42], "Al4": [9.24, 10.96, 9.61], "Al5": [4.25, 2.27, 3.97], "Al6": [3.45, 5.4, 7.94], "Al7": [0.37, 10.29, 1.71], "Al8": [7.95, 9.86, 1.03], "Al9": [1.33, 5.86, 6.26], "Al10": [2.02, 4.98, 10.68], "Al11": [8.77, 0.58, 6.3], "Al12": [4.76, 6.37, 10.6], "Al13": [8.96, 1.45, 0.62], "Al14": [5.3, 5.09, 2.77], "Al15": [1.32, 0.73, 10.4], "Al16": [6.18, 1.04, 2.01], "Al17": [0.28, 8.64, 10.12], "Al18": [4.34, 3.21, 1.13], "Al19": [1.11, 1.17, 5.49], "Al20": [1.08, 3.37, 8.15], "Al21": [9.32, 8.65, 3.55], "Al22": [3.36, 9.65, 9.55], "Al23": [10.14, 5.83, 8.77], "Al24": [3.46, 7.29, 4.1], "Al25": [6.49, 0.38, 4.96], "Al26": [2.28, 7.64, 0.85], "Al27": [2.99, 8.5, 6.92], "Al28": [2.62, 1.19, 8.22], "Hf29": [7.99, 7.47, 10.2], "Hf30": [9.93, 8.75, 7.07], "Hf31": [6.82, 5.94, 7.63], "Hf32": [9.13, 1.92, 3.62], "Hf33": [6.51, 9.34, 7.4], "Hf34": [1.32, 2.82, 2.35], "Hf35": [6.52, 7.05, 4.59], "Hf36": [5.72, 0.67, 9.84], "Hf37": [8.48, 2.88, 8.6], "Hf38": [5.12, 9.12, 1.51], "Hf39": [1.18, 5.87, 3.1], "Hf40": [9.1, 4.32, 5.71], "Hf41": [8.8, 5.41, 2.33], "O42": [9.84, 7.03, 2.91], "O43": [-0.4, 8.75, 5.03], "O44": [10.76, 5.18, 5.09], "O45": [4.16, 9.29, 8.01], "O46": [4.97, 4.94, 0.99], "O47": [6.89, 5.74, 3.03], "O48": [3.45, 5.52, 9.72], "O49": [10.42, 11.64, 10.9], "O50": [6.49, 10.65, 1.79], "O51": [8.18, 5.79, 0.59], "O52": [8.33, 10.14, 6.82], "O53": [2.52, 7.51, 2.63], "O54": [5.89, 7.5, 6.52], "O55": [1.64, 2.17, 9.41], "O56": [6.76, 1.24, 6.45], "O57": [10.59, 6.75, 7.27], "O58": [5.05, 4.78, 7.62], "O59": [10.23, 1.65, 1.87], "O60": [4.64, 5.96, 4.13], "O61": [2.31, 4.28, 3.22], "O62": [3.49, 8.68, 5.24], "O63": [6.07, 6.77, 9.51], "O64": [2.81, 6.82, 7.22], "O65": [4.97, 3.37, 2.82], "O66": [10.62, 11.42, 5.97], "O67": [7.7, 8.43, 4.06], "O68": [5.77, 10.23, 5.6], "O69": [8.99, 0.97, 8.14], "O70": [7.84, 5.96, 5.76], "O71": [7.95, 7.96, 8.06], "O72": [8.13, 0.37, 4.42], "O73": [9.1, 2.97, 10.39], "O74": [4.14, 7.57, 0.55], "O75": [10.39, 9.83, 8.73], "O76": [0.83, 8.78, 0.91], "O77": [2.26, -0.05, 4.84], "O78": [2.14, 8.4, 9.92], "O79": [8.38, 5.52, 8.87], "O80": [8.55, 3.84, 3.77], "O81": [9.14, 2.3, 5.74], "O82": [1.06, 10.2, 3.36], "O83": [5.16, 8.28, 3.45], "O84": [6.88, 8.38, 0.8], "O85": [0.81, 4.68, 9.48], "O86": [9.29, 9.92, 2.24], "O87": [1.63, 1.9, 6.98], "O88": [1.64, 6.0, 0.91], "O89": [4.33, 1.43, 8.38], "O90": [7.76, 1.75, 1.97], "O91": [5.18, 1.71, 0.68], "O92": [10.57, 4.48, 2.12], "O93": [4.48, 10.43, 10.74], "O94": [1.75, 0.12, 1.15], "O95": [4.0, 10.35, 2.89], "O96": [7.82, 0.41, 10.65], "O97": [10.08, 7.26, 9.83], "O98": [0.55, 2.11, 4.11], "O99": [2.31, 11.07, 9.36], "O100": [10.04, 3.94, 7.63], "O101": [2.12, 4.47, 7.22], "O102": [8.93, 9.39, 10.57], "O103": [7.35, 3.9, 7.08], "O104": [2.63, 3.32, 0.68], "O105": [5.53, 1.03, 3.66], "O106": [4.38, 2.61, 5.63], "O107": [2.01, 6.57, 4.81], "O108": [2.95, 1.66, 2.95], "O109": [6.58, 10.49, 9.0], "O110": [6.56, 2.34, 9.05], "O111": [1.36, 9.09, 6.71], "Ca112": [5.57, 2.73, 7.17]}}, "gap_in_hse06_ev": 5.74, "gap_in_r2scan_ev": 4.64, "levels": [{"charges": "0/−1", "above_valence_edge_in_hse06_ev": 1.72, "below_conduction_edge_in_hse06_ev": 4.02, "above_valence_edge_in_r2scan_ev": 0.81, "notes_on_hse06": ["Here the spin changes on the atoms beside the Ca, and hardly on the Ca itself."]}, {"charges": "−1/−2", "above_valence_edge_in_hse06_ev": 1.59, "below_conduction_edge_in_hse06_ev": 4.15, "above_valence_edge_in_r2scan_ev": 0.75, "notes_on_hse06": ["Here the spin changes on the atoms beside the Ca, and hardly on the Ca itself."]}, {"charges": "0/−2", "above_valence_edge_in_hse06_ev": 1.66, "below_conduction_edge_in_hse06_ev": 4.08, "above_valence_edge_in_r2scan_ev": 0.78}], "vertical_levels": [{"from_charge": "−1", "to_charge": "−2", "above_valence_edge_in_hse06_ev": 2.87, "below_conduction_edge_in_hse06_ev": 2.87}, {"from_charge": "−2", "to_charge": "−1", "above_valence_edge_in_hse06_ev": 0.37, "below_conduction_edge_in_hse06_ev": 5.37}], "states_in_hse06": [{"charge": "0", "unpaired_electrons": 0, "carriers": "on or beside the defect", "lowest_of_the_charges_tried_at_fermi_levels": "below 1.66 eV", "formation_energy_in_r2scan_ev": 6.26, "bonds_of_the_added_Ca": "O at 2.26, O at 2.30, O at 2.30, O at 2.34, O at 2.35, O at 2.41, O at 2.56 Å", "new_bonds_between_anions": ["O105–O106 at 1.48 Å"], "other_minima": [{"uncorrected_energy_over_this_in_hse06_ev": 0.64, "unpaired_electrons": 2, "carriers": "some trapped elsewhere in the film"}], "unpaired_electrons_tried_in_either_method": [0, 2], "starts": {"HSE06": 3, "r²SCAN": 18}, "largest_force_ev_per_angstrom": 0.015, "relaxed_positions_of_atoms_that_moved_over_0.15_angstrom": {"Al5": [3.6, 2.99, 3.94], "Al11": [8.65, 0.57, 6.51], "Al14": [5.41, 5.03, 2.66], "Al16": [6.33, 1.11, 1.99], "Al25": [6.0, 0.68, 5.16], "Hf32": [8.84, 1.93, 3.55], "Hf33": [6.57, 9.55, 7.32], "Hf34": [1.19, 2.54, 2.26], "Hf37": [8.44, 3.03, 8.69], "O52": [8.42, 10.07, 6.69], "O54": [6.03, 7.68, 6.42], "O56": [6.81, 0.76, 6.65], "O58": [5.06, 5.11, 7.54], "O59": [10.08, 1.35, 1.96], "O60": [4.7, 5.85, 4.04], "O61": [2.31, 4.04, 3.34], "O64": [2.65, 6.85, 7.27], "O66": [10.41, 11.46, 5.81], "O67": [7.73, 8.37, 3.9], "O68": [5.57, 10.36, 5.54], "O72": [6.88, 0.99, 3.71], "O73": [9.35, 3.0, 10.39], "O81": [8.72, 2.16, 5.58], "O89": [4.3, 1.25, 8.44], "O90": [7.75, 2.09, 1.71], "O94": [1.71, 0.41, 1.22], "O98": [0.36, 2.12, 4.1], "O100": [10.05, 3.74, 7.49], "O103": [7.43, 4.01, 7.13], "O105": [4.93, 2.11, 5.03], "O106": [3.73, 2.65, 5.7], "O107": [2.14, 6.31, 4.83], "O110": [6.61, 2.37, 9.19], "Ca112": [5.49, 2.87, 7.25]}}, {"charge": "−1", "unpaired_electrons": 1, "carriers": "on or beside the defect", "formation_energy_in_r2scan_ev": 7.07, "correction_included_in_hse06_ev": 0.28, "bonds_of_the_added_Ca": "O at 2.27, O at 2.27, O at 2.29, O at 2.30, O at 2.32, O at 2.35 Å", "atoms_with_most_spin": [{"atom": "O106", "spin": 0.94, "from_the_added_atom_angstrom": 2.3, "bonds": "Al at 1.75, Ca at 2.32 Å"}], "other_minima": [{"uncorrected_energy_over_this_in_hse06_ev": 0.14, "unpaired_electrons": 1}, {"uncorrected_energy_over_this_in_hse06_ev": 0.45, "unpaired_electrons": 1}], "unpaired_electrons_tried_in_either_method": [1], "starts": {"HSE06": 4, "r²SCAN": 11}, "largest_force_ev_per_angstrom": 0.025, "relaxed_positions_of_atoms_that_moved_over_0.15_angstrom": {"Al5": [4.16, 2.25, 3.78], "O58": [5.07, 5.03, 7.55], "O89": [4.26, 1.29, 8.44], "O103": [7.48, 4.02, 7.14], "O106": [3.95, 2.53, 5.5], "O108": [2.91, 1.6, 2.8]}}, {"charge": "−2", "unpaired_electrons": 0, "lowest_of_the_charges_tried_at_fermi_levels": "above 1.66 eV", "formation_energy_in_r2scan_ev": 7.82, "correction_included_in_hse06_ev": 0.9, "bonds_of_the_added_Ca": "O at 2.13, O at 2.31, O at 2.34, O at 2.37, O at 2.37, O at 2.38 Å", "unpaired_electrons_tried_in_either_method": [0], "starts": {"HSE06": 2, "r²SCAN": 9}, "largest_force_ev_per_angstrom": 0.02, "relaxed_positions_of_atoms_that_moved_over_0.15_angstrom": {"O56": [6.89, 1.09, 6.47], "O58": [5.06, 5.04, 7.56], "O89": [4.26, 1.28, 8.51], "O103": [7.46, 4.02, 7.13], "O106": [4.02, 2.31, 5.58], "Ca112": [5.44, 2.78, 7.1]}}]}